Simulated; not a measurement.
{"formula": "La8CoNi2", "space_group": "C2/m", "property": "orbital make-up of the electronic states", "method": {"name": "r²SCAN, with Löwdin's projections of the states", "program": "our DFT code", "known_error": "In our tests on 61 crystals, our DFT code and VASP agreed within 0.05 eV on a centre and 1 point on a share nine times in ten, but another choice of orbitals often changes a share by 10 to 60% of itself, and typically moves a centre by 0.1 eV, or by 0.3 for an early metal's d and 0.7 for a metal's p."}, "notes": ["Our DFT code projects the states on free atoms' orbitals, made orthogonal by Löwdin's method, and our own script averages over energy, so counts and shares are approximate.", "The remaining notes are on the crystal's structure and ground state.", "r²SCAN puts the magnetic metals Cr, Fe and Co too low in energy beside many of their compounds, so one that has been made can seem unstable, most of all where that element is among its competing phases."], "caution": "Some of these results are doubtful; see the notes after them.", "structure": {"cell": {"a": 19.528, "b": 3.868, "c": 9.026, "beta": 93.48}, "sites": [["La", "4i", 0.1007, 0, 0.5467], ["La", "4i", 0.1547, 0, 0.9676], ["La", "4i", 0.2739, 0, 0.6677], ["La", "4i", 0.4883, 0, 0.8053], ["Co", "2a", 0, 0, 0], ["Ni", "4i", 0.33, 0, 0.27]], "relaxed_in": "r²SCAN", "starting_structure": "a calculated one from the Alexandria database"}, "values": {"filled_shells": null, "shares_at_the_fermi_level_percent": null}, "ground_state": {"method": "r²SCAN", "program": "our DFT code", "energy_above_hull_meV_per_atom": 39, "magnetic_order": "ferrimagnetic", "kind_of_order_is_decided_in_this_method": false}, "notes_on_the_results": {"notes": ["A run for this analysis departs from the ground state's: a moment differs by 0.24 μB. So one of the two isn't converged, or they are in different states. For that reason its figures, which follow, don't count as the crystal's values. Filled states per atom, of the shells that this analysis covers, with their centre, and in brackets their mean energies around the 10% and the 90% mark: La 5d, 2.3 electrons at −1.33 eV (−2.69 to −0.23); La 4f, 0.1 electrons at −1.29 eV (−2.44 to −0.16); Co 3d, 7.9 electrons at −1.79 eV (−2.34 to −1.28); Ni 3d, 8.8 electrons at −2.10 eV (−2.43 to −1.54). Energies are from the Fermi level, and states are counted down to −12 eV, or −17 for La 5d. A shell may have gaps between its marks, and a little weight in a distant band can pull either one far out. The d shell of La is wide enough to take in part of its neighbours' states, so its count can be too high. The f shell of La is empty in the free atom, so what is counted in it is mixed in from other states, and depends much on the projection.", "A run for this analysis departs from the ground state's: a moment differs by 0.24 μB. So one of the two isn't converged, or they are in different states. For that reason its figures, which follow, don't count as the crystal's values. States at the Fermi level, per eV and per atom of each element: La 5d 0.910, La 4f 0.089, Co 3d 0.238 and Ni 3d 0.210. So the states there are 72% La 5d, 7% La 4f, 2% Co 3d, 4% Ni 3d and 14% in other orbitals. The d shell of La is wide enough to take in part of its neighbours' states, so its share can be too high. The f shell of La is empty in the free atom, so its share depends much on the projection. All the states, of both spins, per eV and atom: 0.916 at the Fermi level. Below it they average 1.019 over 0.3 eV and 1.028 over 1.5 eV, and above it 1.030 and 1.409. Within 1.5 eV of the Fermi level, and averaged over about 0.1 eV, that density is highest (1.79) at +1.15 eV. It is lowest (0.88) at −1.25 eV.", "The remaining notes are on the crystal's structure and ground state.", "The magnetic order is undecided, since the lowest states are too close to rank with confidence. DFT often gives a metal weak moments that the real one lacks, so this one's may not be real."]}, "run_times": {"this_property": ["Our DFT code, r²SCAN single point with density of states, 4 runs (11 atoms, 2,312-point k-mesh for the density of states, spin-polarised): from 7.5 min (324 k-points) to 18 min (1,176 k-points) on 16 vCPUs (AMD EPYC), summing to 51 min."]}}